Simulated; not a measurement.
{"formula": "NaYbSe2", "space_group": "R-3m", "property": "magnetic ground state among collinear orders", "method": {"name": "r²SCAN", "program": "dft", "known_error": "On compounds of Ce, Yb and the actinides in our tests, it told rightly whether a magnet has a net moment or is an antiferromagnet in 29 of 41, and gave moments to 30 of 43 that have no magnetic order."}, "notes": ["The moments are spins alone, and a site's is that within a sphere whose radius is about 0.4 of its atom's shortest bond.", "The values with spin–orbit coupling rest on a further run, with no atom moved and the spins started along c. All the others leave it out.", "r²SCAN binds trivalent Yb too weakly, by about 0.6 eV for each Yb atom beyond its usual error, and divalent YbCl₂ by 0.4, in our tests against measurement. It also puts Yb's filled 4f levels too high, which narrows the gap of a compound of divalent Yb or closes it.", "r²SCAN can give a metal moments that are too large, or that the real one lacks, and can choose the wrong order."], "caution": "Some of these results are doubtful; see the notes after them.", "structure": {"cell": {"a": 4.118, "c": 20.473}, "sites": [["Na", "3a", 0, 0, 0], ["Yb", "3b", 0, 0, 0.5], ["Se", "6c", 0, 0, 0.2427]], "relaxed_in": "r²SCAN", "starting_structure": "a measured one from the Crystallography Open Database"}, "values": {"magnetic_order": "antiferromagnetic", "kind_of_order_is_decided_in_this_method": true, "net_moment_μB_per_formula_unit": 0.0, "site_moments_μB": {"Yb": [0.67, -0.67]}, "with_spin_orbit": {"sizes_of_spin_moments_μB": {"Yb": 0.59}}, "without_it_on_the_same_k_points": {"sizes_of_spin_moments_μB": {"Yb": 0.67}}, "list_of_orders": [{"order": "the ground state's order (spins opposed in 2/3 of the Yb–Yb pairs at 4.07 Å, 2/3 at 7.05 Å and 1/3 at 7.36 Å)", "energy_meV_per_magnetic_atom": -5.1}, {"order": "spins opposed in 2/3 of the Yb–Yb pairs at 4.07 Å, 2/3 at 7.05 Å and 2/3 at 7.36 Å", "energy_meV_per_magnetic_atom": -4.9}, {"order": "spins opposed in 2/3 of the Yb–Yb pairs at 4.07 Å, 1/3 at 7.05 Å and 1/3 at 7.36 Å", "energy_meV_per_magnetic_atom": -4.5}, {"order": "spins opposed in none of the Yb–Yb pairs at 4.07 Å, none at 7.05 Å and all at 7.36 Å", "energy_meV_per_magnetic_atom": -2.3}, {"order": "parallel spins", "energy_meV_per_magnetic_atom": 0}]}, "measured": ["Measurements find no magnetic order, down to 0.05 K, from the specific heat, on single crystals (Ranjith et al., arXiv:1911.12712, 2019).", "Measured: saturation moment per atom 0.375 μB (single crystal, in a saturating field, in the basal plane, 0.47 K, high-field magnetization).", "Measured: saturation moment per atom 0.1225 μB (single crystal, in a saturating field, along c, 0.47 K, pulsed-field magnetization)."], "ground_state": {"method": "r²SCAN", "program": "dft", "energy_above_hull_meV_per_atom": 11}, "notes_on_the_results": {"notes": ["By their coarse meshes of k-points, the list's energies can be several meV off.", "Learned potentials relaxed some other structures of this formula and put them higher, and DFT didn't calculate them, so one may still be lower.", "Spins are opposed in 2/3 of the Yb–Yb pairs at 4.12 Å. The spins form alternating (101) layers, 3.5 Å apart.", "This is the lowest state found from ten collinear starts. The list's distances and energies, per Yb, are from rougher runs with fewer k-points, on the structure to which parallel spins first relaxed. With the two compared states relaxed and with the full k-points, this state lies 9.4 meV per Yb below parallel spins. The list leaves out the state without moments, which lies at +155.", "With an open 4f shell on Yb, the crystal may really have a gap: in our tests r²SCAN left none in NaYbS₂, to which HSE06 gave 2.2 eV."]}}